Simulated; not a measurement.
{"formula": "ReH7C2O5", "space_group": "P-1", "property": "Bader charges", "method": {"name": "r²SCAN+rVV10, with Bader's analysis of the density", "program": "our DFT code", "known_error": "In our tests on over 100 crystals, our DFT code's and VASP's mean charges of an element differed by 0.01 e in the median, and by about 0.3 e at most, in perchlorates, where our DFT code's match a calculation with all the electrons."}, "notes": ["Sites are numbered by element in the order of the structure's list, and are given only where an element's atoms differ by 0.05 e or more.", "A Bader charge is not an oxidation state: in a salt it's usually smaller, and in an alloy it also counts how the atoms share the space.", "Our own script averages the atoms' charges, and gives any maximum of the density on a bond between two like atoms of a non-metal or metalloid to those atoms.", "The values leave out spin–orbit coupling.", "The remaining notes are on the crystal's structure and ground state.", "In a crystal of molecules, the gap in r²SCAN+rVV10 was typically 35 to 45% narrower than by G₀W₀ in our tests."], "values": {"mean_charges_e": {"Re": 3.0, "H": 0.15, "C": 0.4, "O": -0.98}, "charges_of_unlike_sites_e": {"H1": 0.07, "H2": 0.09, "H3": 0.07, "H4": 0.06, "H5": 0.07, "H6": 0.08, "H7": 0.64, "O1": -0.83, "O2": -1.15, "O3": -0.83, "O4": -0.89, "O5": -1.17}, "mean_basin_volumes_Å3": {"Re": 9.5, "H": 5.1, "C": 8.9, "O": 14.0}}, "structure": {"cell": {"a": 6.175, "b": 6.555, "c": 7.863, "alpha": 109.55, "beta": 100.79, "gamma": 109.32}, "sites": [["Re", "2i", 0.03, 0.2644, 0.1761], ["H", "2i", 0.1064, 0.1502, 0.6691], ["H", "2i", 0.2477, 0.4155, 0.8876], ["H", "2i", 0.36, 0.9689, 0.3184], ["H", "2i", 0.3795, 0.2054, 0.8394], ["H", "2i", 0.3412, 0.7876, 0.5754], ["H", "2i", 0.422, 0.244, 0.5134], ["H", "2i", 0.5178, 0.7704, 0.8373], ["C", "2i", 0.2098, 0.2271, 0.8212], ["C", "2i", 0.4637, 0.1631, 0.3863], ["O", "2i", 0.0698, 0.3079, 0.4086], ["O", "2i", 0.0637, 0.1048, 0.9098], ["O", "2i", 0.1845, 0.5388, 0.1842], ["O", "2i", 0.2714, 0.7931, 0.9122], ["O", "2i", 0.3999, 0.2628, 0.2568]], "relaxed_in": "r²SCAN+rVV10", "starting_structure": "a measured one from the Crystallography Open Database"}, "ground_state": {"method": "r²SCAN+rVV10", "program": "our DFT code", "energy_above_hull_meV_per_atom": 192, "magnetic_order": "none"}, "notes_on_the_results": {"notes": ["The remaining notes are on the crystal's structure and ground state.", "Its volume ends 6% smaller than in the measured structure from which it began. The calculation leaves out thermal and zero-point expansion."]}, "run_times": {"this_property": ["Our DFT code, r²SCAN+rVV10 single point with Bader charges (30 atoms, 160 k-points): 25 s on 16 vCPUs (AMD EPYC)."]}}